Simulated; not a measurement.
{"formula": "RbSbO(OH)4", "space_group": "P-1", "property": "Mössbauer parameters", "of": {"nucleus": "121Sb"}, "method": {"name": "r²SCAN", "program": "dft", "known_error": "In our tests its isomer shifts missed 16 measured ones by 0.5 mm/s on average, and its quadrupole couplings missed 83 measured ones of various elements, three of them Sb's, by 10% in the median."}, "notes": ["The parameters are for atoms at rest. Velocities are for the γ ray of 37.13 keV. The coupling is eQVzz, for the ground level's tabulated quadrupole moment Q of −543 mb (Stone, IAEA, INDC(NDS)-0833, 2021).", "The isomer shift is against InSb, from the density at the nucleus by a straight line that is fitted to the measured shifts of 16 sites. In our tests that line put InSb itself at +0.47 mm/s, and not at zero. How well it ranks similar crystals hasn't been tested.", "Spin–orbit coupling is left out, which can move the gradients at and beside Sb. In our tests it moved some heavy elements' by next to nothing, and Bi's in Bi₂Se₃ by over half.", "Where the asymmetry is near 1, the signs and Vzz's axis say little.", "The remaining notes are on the crystal's structure and ground state.", "The gap in r²SCAN is typically 20 to 30% too narrow, by our tests."], "values": {"sites": {"Sb": {"isomer_shift_mm_per_s": 8.15, "quadrupole_coupling_mm_per_s": -2.35, "Vzz_1e21_V_per_m2": 5.36, "asymmetry": 0.84, "Vzz_axis": "towards a neighbouring O"}}}, "structure": {"cell": {"a": 6.266, "b": 6.4, "c": 7.376, "alpha": 93.31, "beta": 108.87, "gamma": 112.21}, "sites": [["Rb", "2i", 0.1762, 0.0269, 0.2841], ["Sb", "2i", 0.4651, 0.6447, 0.1489], ["O", "2i", 0.2217, 0.5769, 0.2788], ["O", "2i", 0.2431, 0.7418, 0.9459], ["O", "2i", 0.3053, 0.3227, 0.993], ["O", "2i", 0.3211, 0.4416, 0.6258], ["O", "2i", 0.3498, 0.034, 0.7058], ["H", "2i", 0.0759, 0.6171, 0.8761], ["H", "2i", 0.2425, 0.5178, 0.6812], ["H", "2i", 0.278, 0.5309, 0.4045], ["H", "2i", 0.3252, 0.9295, 0.7978]], "relaxed_in": "r²SCAN", "starting_structure": "a guess, made by putting other elements into another crystal's structure, and relaxing or resizing it with learned potentials"}, "ground_state": {"method": "r²SCAN", "program": "dft", "energy_above_hull_meV_per_atom": 0, "magnetic_order": "none"}, "notes_on_the_results": {"notes": ["By Löwdin's projections, Sb's valence shell holds 0.99 s and 1.75 p electrons, of which the p orbital along the axis of Vzz holds 0.58 electrons, and the two across it 0.59 each on average. These counts move charge from anions to cations, so they compare only between sites with like neighbours, and to about 0.03 electron. In our tests an imbalance of under 0.2 electron followed the gradient poorly. In a few test crystals an s electron was worth about −19 mm/s of shift, and a p electron +1."]}, "run_times": {"this_property": ["r²SCAN single point with electric field gradients (22 atoms, 180 k-points): 10 s on 16 vCPUs (Intel Xeon).", "r²SCAN single point (22 atoms, 180 k-points): 19 s on 16 vCPUs (Intel Xeon).", "Together these used 7.7 vCPU-minutes."]}}